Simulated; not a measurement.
{"formula": "ScCo6Ga6", "space_group": "Immm", "property": "orbital make-up of the electronic states", "method": {"name": "r²SCAN, with Löwdin's projections of the states", "program": "our DFT code", "known_error": "In our tests on 61 crystals, our DFT code and VASP agreed within 0.05 eV on a centre and 1 point on a share nine times in ten, but another choice of orbitals often changes a share by 10 to 60% of itself, and typically moves a centre by 0.1 eV, or by 0.3 for an early metal's d and 0.7 for a metal's p."}, "notes": ["Our DFT code projects the states on free atoms' orbitals, made orthogonal by Löwdin's method, and our own script averages over energy, so counts and shares are approximate.", "A shell's centre is the mean energy of the middle 80% of its filled states, over all its element's atoms, and its marks are the means around their 10% and 90% points. Its count includes its share of the bonds, so a formally empty shell has one too.", "Energies are from the Fermi level, and states are counted down to −12 eV, or −17 for Sc 3d, Ga 4s and Ga 4p. A shell may have gaps between its marks, so its centre is a mean and needn't be a level. Weight in a distant band can pull a mark far out, and the centre too.", "Densities of states are of both spins, and are converged to about 5%, except beside narrow peaks and in dips. Those at the Fermi level are averaged over about 0.1 eV, so beside a steep edge they take in its tail.", "The rest of the states lies in shells that aren't named, such as most elements' outer s, or in no orbital, as between the atoms. Most metals' empty p shells aren't projected on, so their neighbours' counts and shares take in part of that weight.", "The d shell of Sc is wide enough to take in part of the neighbours' states, so its weight in the filled states and at the Fermi level can be too high.", "The remaining notes are on the crystal's structure and ground state.", "r²SCAN can give a metal moments that are too large, or that the real one lacks, and can choose the wrong order."], "values": {"filled_shells": {"Sc 3d": {"electrons_per_atom": 2.0, "centre_eV": -2.3, "lower_mark_eV": -6.3, "upper_mark_eV": -0.3}, "Co 3d": {"electrons_per_atom": 7.8, "centre_eV": -2.74, "lower_mark_eV": -4.6, "upper_mark_eV": -1.0}, "Ga 4s": {"electrons_per_atom": 1.2, "centre_eV": -6.93, "lower_mark_eV": -10.3, "upper_mark_eV": -2.7}, "Ga 4p": {"electrons_per_atom": 2.4, "centre_eV": -3.92, "lower_mark_eV": -8.5, "upper_mark_eV": -0.8}}, "states_at_the_fermi_level_per_eV_per_atom": 0.5, "mean_states_per_eV_per_atom_in_ranges_from_the_fermi_level": {"−1.5 to 0 eV": 0.63, "−0.3 to 0 eV": 0.49, "0 to 0.3 eV": 0.32, "0 to 1.5 eV": 0.69}, "shares_at_the_fermi_level_percent": {"Co 3d": 63, "Ga 4p": 21, "Sc 3d": 10, "Ga 4s": 3, "the rest": 4}, "states_at_the_fermi_level_per_eV_per_atom_of_its_element": {"Sc 3d": 0.66, "Co 3d": 0.67, "Ga 4s": 0.031, "Ga 4p": 0.22}}, "structure": {"cell": {"a": 4.924, "b": 8.344, "c": 8.456}, "sites": [["Sc", "2a", 0, 0, 0], ["Co", "4h", 0, 0.2604, 0.5], ["Co", "8k", 0.25, 0.25, 0.25], ["Ga", "4g", 0, 0.3403, 0], ["Ga", "4i", 0, 0, 0.3432], ["Ga", "4j", 0.5, 0, 0.1833]], "relaxed_in": "r²SCAN", "starting_structure": "a calculated one from the Alexandria database"}, "ground_state": {"method": "r²SCAN", "program": "our DFT code", "energy_above_hull_meV_per_atom": 0, "magnetic_order": "antiferromagnetic"}, "notes_on_the_results": {"notes": ["Within 1.5 eV of the Fermi level the density of states, per eV and atom and averaged over about 0.1 eV, is highest (1.20) at +0.55 eV. It stays above half of that from +0.33 to +1.08 eV. Within 1.5 eV of the Fermi level it is lowest (0.27) at +0.20 eV."]}, "run_times": {"this_property": ["Our DFT code, r²SCAN single point with density of states (26 atoms, 175 k-points, 832-point k-mesh for the density of states, spin-polarised): 2.5 min on 16 vCPUs (AMD EPYC)."]}}